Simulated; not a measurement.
{"formula": "FeCr2O4", "space_group": "I4_1/amd", "property": "the elastic constants, and the bulk, shear and Young's moduli", "method": {"name": "small strains, starting from the crystal as relaxed in r²SCAN+U (U = 2.5 eV on Fe and 1 eV on Cr)", "program": "our DFT code", "run_in": "r²SCAN+U", "as_run": ["Our DFT code strained the relaxed crystal, in r²SCAN+U."], "by_quantity": ["elastic constant C₁₁, elastic constant C₁₂, elastic constant C₁₃, elastic constant C₃₃, elastic constant C₄₄, elastic constant C₆₆: r²SCAN+U; in the listed cell's axes, as a mean over any domains of the calculated I4_1/amd structure"], "in_general": "The cell is strained slightly along each independent direction, its atoms are relaxed, and the elastic constants are read from the stresses, in the ground state's own method and magnetic order. The moduli are Hill's means for a dense polycrystal at 0 K. They say how a perfect crystal gives at first, and nothing of when it yields or breaks. Our DFT code, VASP or ABINIT gives the forces and stresses, and our own scripts fit the constants to them. Outside our DFT code they also relax the atoms, and they correct VASP's stress for its cutoff."}, "notes": ["Our DFT code strained the relaxed crystal, in r²SCAN+U."], "values": {"bulk_modulus_in_GPa": 193, "shear_modulus_in_GPa": 72, "Young's_modulus_in_GPa": 191}, "structure": {"origin_choice": 2, "cell": {"a": 5.895, "c": 8.522}, "sites": [["Fe", "4a", 0, 0.75, 0.125], ["Cr", "8d", 0, 0, 0.5], ["O", "16h", 0, 0.0228, 0.2658]], "relaxed_in": "r²SCAN+U (U = 2.5 eV on Fe and 1 eV on Cr)", "starting_structure": "a measured one from the Crystallography Open Database"}, "notes_on_the_results": {"notes": ["Elastic constants in GPa (atoms relaxed under strains of about 1%, x along a and y in the plane of a and b): C₁₁ = 302, C₁₂ = 111, C₁₃ = 158, C₃₃ = 286, C₄₄ = 93.2, C₆₆ = 39.3.", "A polycrystal, by Hill's mean: bulk modulus 193 GPa, shear modulus 71.6 GPa, Young's modulus 191 GPa, Poisson's ratio 0.34."]}, "run_times": {"this_calculation": ["Our DFT code, r²SCAN+U relaxation in a fixed cell for the elastic constants, 5 runs (14 atoms, 5×5×5 k-mesh, spin-polarised): from 11 s (1 step) to 66 s (4 steps) on 16 vCPUs, summing to 3.4 min."]}}